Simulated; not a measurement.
{"title": "GaCH₃(g) → GaCH₃*, on GaAs(001)-c(4×4)β", "sort": "adsorption of a growth species", "process": "epitaxy on GaAs from the vapour, or its doping, pretreatment or contamination", "equation": "GaCH₃(g) → GaCH₃*", "surface": "GaAs(001)-c(4×4)β: blocks of three As dimers on a whole layer of As. It is clean. In the equation, * marks a group on the surface.", "molecules": ["monomethylgallium"], "series": [{"series": "adsorption of a growth species, as the reaction changes (crystal: GaAs; face: (001)-c(4×4)β; cover: none)", "what_changes": "the reaction", "here": "GaCH₃(g) → GaCH₃*"}, {"series": "adsorption of a growth species, as the crystal changes (reaction: GaCH₃(g) → GaCH₃*; face: (001)-c(4×4)β; cover: none)", "what_changes": "the crystal", "here": "GaAs"}, {"series": "adsorption of a growth species, as the face changes (reaction: GaCH₃(g) → GaCH₃*; crystal: GaAs; cover: none)", "what_changes": "the face", "here": "(001)-c(4×4)β"}], "method": {"slab": "The slab has 8 atomic layers, and was built at the bulk's r²SCAN+rVV10 lattice constants. Its lowest two layers are held, as is the underside's ending of H on three dangling bonds in four. The top's reconstruction and cover were chosen, and weren't tested against others. For this record DFT relaxed all but the 28 held atoms of the slab's 74 (Ga₂₄As₃₈H₁₂), in a periodic cell of 11.30 by 11.30 Å at 90° (1.28 nm²) that is 27.5 Å high.", "dft": "Plane-wave PAW DFT in our DFT code, with a cutoff of 510 eV (around which the plane waves fade out), a 2×2 mesh of k-points shifted from Γ by 0.5 and 0.5 of a step, Gaussian smearing of 0.02 eV and a dipole correction. Each gas is one molecule in a box, at the same cutoff. Structures were converged on r²SCAN+rVV10's own forces, to 0.03 eV/Å unless a doubt says otherwise, by our optimiser, in which a learned potential only chooses the next point. Each energy is then a single point with a search for lower electronic states, magnetic ones included. The values in HSE06-D3(BJ), rev-vdW-DF2, RPBE and ωB97M-V are such single points on r²SCAN+rVV10's structures, and not those methods' own minima or saddles. RPBE has no dispersion term, so can put a state that dispersion binds, as it does a large adsorbed molecule, far too high.", "search": "Where a state's sites or forms were searched, that was done with the potential PET-MAD (PET-MAD-S 1.6, learned from r²SCAN without spin), with D3(BJ) added. DFT relaxed the lowest few, and its lowest is given, passing over any that were seen to have split or swapped atoms. A lower form may exist. Further starts, with the atom inside an opened dimer, were built by rule."}, "known_errors": ["This sort of step hasn't been checked against measurements. Where 17 of our saddles' energies from the gas were set against experiments, mostly for small molecules on silicon and metals, r²SCAN+rVV10 was off by 0.38 eV on average (70% of their mean size), and too low in 16. On the same structures the error was 0.30 eV (55%) in rev-vdW-DF2, 0.28 eV (51%) in RPBE.", "On our structures, mostly of non-metals, VASP's single points repeated 133 of r²SCAN+rVV10's barriers to 0.008 eV on average (1% of their mean size), and 159 reaction energies to 0.012 eV (1%). A finer k-mesh moved such values by under 0.01 eV on average (under 1%), and by 0.17 eV at most.", "Energies are electronic ones, extrapolated to no smearing, with no zero-point, thermal or entropy terms and no spin–orbit coupling. They hold for this slab and coverage, and the slab's size wasn't varied for this case."], "doubts": ["Some of these results are doubtful; see the notes after them."], "values": [{"quantity": "adsorption energy", "definition": "The energy with the molecule in the lowest place that was found, less that of the surface and the molecule apart, so it's negative where it binds. No path from the gas was calculated.", "eV": {"r²SCAN+rVV10": -2.24, "HSE06-D3(BJ)": -2.29, "rev-vdW-DF2": -1.72, "RPBE": -1.24, "ωB97M-V": -2.07}, "agreement": "The slab's 4 methods with dispersion agree on the sign, and span 0.57 eV, or 25% of r²SCAN+rVV10's value. RPBE, without dispersion, has the same sign as r²SCAN+rVV10."}], "states": {"about": "All of these are r²SCAN+rVV10's, unless a key names another method. An atom's number is its place in the cell, and a bonded neighbour is any atom within about 1.3 times the sum of the covalent radii, which at a saddle can be a mere contact. Bader's charges are left out where their basins were doubtful, and on a slab with covalent bonds between like atoms, where their signs can mislead. Löwdin's are on another scale, and are too positive by the electrons that their orbitals miss, as their mean shows. A slab's gap and edges are those of the whole thin slab at its k-points, surface states and underside included, so they aren't the material's own. Those points omit Γ, so they can overstate even the slab's gap, and serve only to compare states. Where a molecule has no bound empty level, its LUMO is a state of its box. The dipole is the whole cell's, and is positive where its positive end is on top.", "each": [{"state": "the surface", "formula": "Ga₂₄As₃₈H₁₂", "forms_relaxed_by_dft": 1, "loewdin_charges_e": {"mean of all atoms": 0.03}, "gap_eV": {"r²SCAN+rVV10": 1.23, "HSE06-D3(BJ)": 1.66}, "band_edges_from_the_vacuum_eV": {"r²SCAN+rVV10": {"highest_filled": -5.29, "lowest_empty": -4.06}, "HSE06-D3(BJ)": {"highest_filled": -5.5, "lowest_empty": -3.84}}, "dipole_e_Å": -0.42}, {"state": "GaCH₃ in the gas", "formula": "GaCH₃", "bonded_neighbours_Å": {"Ga1": "C2 2.02", "C2": "H5 1.10, H3 1.10, H4 1.10, Ga1 2.02"}, "loewdin_charges_e": {"Ga1": 0.39, "C2": -0.82, "mean of all atoms": 0.03}, "homo_lumo_gap_eV": {"r²SCAN+rVV10": 3.1, "HSE06-D3(BJ)": 3.63}}, {"state": "GaCH₃ on the surface", "formula": "Ga₂₅As₃₈CH₁₅", "forms_relaxed_by_dft": 10, "bonded_neighbours_Å": {"Ga75": "C76 1.96, As5 2.43, As1 2.43", "C76": "H79 1.09, H78 1.09, H77 1.09, Ga75 1.96"}, "loewdin_charges_e": {"Ga75": 0.44, "C76": -0.75, "mean of all atoms": 0.03}, "gap_eV": {"r²SCAN+rVV10": 1.22, "HSE06-D3(BJ)": 1.66}, "band_edges_from_the_vacuum_eV": {"r²SCAN+rVV10": {"highest_filled": -5.0, "lowest_empty": -3.78}, "HSE06-D3(BJ)": {"highest_filled": -5.22, "lowest_empty": -3.56}}, "dipole_e_Å": -0.21, "positions_Å": "As1 5.97 0.09 16.85; As5 2.85 -3.05 16.87; Ga75 3.97 -1.04 17.65; C76 3.05 -0.12 19.11; H77 3.78 0.17 19.88; H78 2.59 0.79 18.72; H79 2.29 -0.75 19.55"}]}, "notes_on_the_results": {"doubts": ["With the molecule on it, the slab's own As1–As5 parted, so the adsorption energy includes that opening."]}, "run_times": ["relaxations with the learned potential PET-MAD and D3(BJ) (79 atoms): 158 s on 8 vCPUs (Intel Xeon).", "r²SCAN+rVV10 relaxation in our DFT code, with the learned potential PET-MAD choosing the steps, 11 runs (74 to 79 atoms): 61 to 692 s each on 16 vCPUs (AMD EPYC, Intel Xeon).", "r²SCAN+rVV10 single point in our DFT code, with a search for lower electronic states, 11 runs (74 to 79 atoms): 123 to 405 s each on 16 vCPUs (AMD EPYC, AMD EPYC 9755, Intel Xeon).", "rev-vdW-DF2 single point in our DFT code, with a search for lower electronic states, 2 runs (74 to 79 atoms): 199 s each on 16 vCPUs (Intel Xeon, Intel Xeon 6975P-C).", "RPBE single point in our DFT code, with a search for lower electronic states, 2 runs (74 to 79 atoms): 128 to 194 s each on 16 vCPUs (AMD EPYC 9755, Intel Xeon).", "HSE06-D3(BJ) single point in our DFT code, with a search for lower electronic states (74 atoms): 1,031 s on 16 vCPUs (Intel Xeon).", "ωB97M-V single point in our DFT code, with a search for lower electronic states (74 atoms): 2,272 s on 16 vCPUs (AMD EPYC).", "r²SCAN+rVV10 relaxation of a molecule in our DFT code, with the learned potential PET-MAD choosing the steps (5 atoms): 16 s on 8 vCPUs (AMD EPYC).", "r²SCAN+rVV10 single point of a molecule in our DFT code, with a search for lower electronic states (5 atoms): 24 s on 8 vCPUs (AMD EPYC).", "rev-vdW-DF2 single point of a molecule in our DFT code, with a search for lower electronic states (5 atoms): 12 s on 8 vCPUs (AMD EPYC).", "RPBE single point of a molecule in our DFT code, with a search for lower electronic states (5 atoms): 10 s on 8 vCPUs (AMD EPYC).", "HSE06-D3(BJ) single point of a molecule in our DFT code, with a search for lower electronic states (5 atoms): 21 s on 8 vCPUs (AMD EPYC).", "ωB97M-V single point of a molecule in our DFT code, with a search for lower electronic states (5 atoms): 65 s on 8 vCPUs (AMD EPYC).", "HSE06-D3(BJ) single point in our DFT code, with a search for lower electronic states (79 atoms): 29 s on one H100.", "ωB97M-V single point in our DFT code, with a search for lower electronic states (79 atoms): 68 s on one H100."]}